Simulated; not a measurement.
{"material": "amorphous SiO₂/largely crystalline HfO₂ with an oxide layer of Al", "family": "dipole layers between amorphous silica and largely crystalline hafnia", "design": {"dopant": "Al", "codopant": null, "share": 50}, "added_cations_1e14_per_cm2": {"Al": 7.26}, "method": "Learned potentials made this structure. NEP89 quenched the two films, and PET-MAD relaxed them, and then, with every mass set to 25 u, melted the middle of the stack at 5000 K, held it at 3200 K for 4.5 ps, cooled it to 1400 K in 9 ps and then to 100 K, and relaxed it. r²SCAN at 500 eV (PAW, Γ point, dipole correction) then relaxed it for up to 12 steps, towards 0.12 eV/Å. Atoms tagged 0 stayed where the potentials put them, and those tagged 2 moved as one body. The undoped stacks' and crystalline oxides' values were calculated beforehand in the DFT code, with the same PAW files. A threshold shift is the vacuum step of a blank, which is the same stack with a layer of HfO₂, less this stack's.", "check_against_measurements": "This method missed its check: for six elements, differences between mean shifts were 0.32 V off, where 0.25 was allowed and predicting no change gives 0.44. That supports a large change's direction, and not its size. The other quantities are unchecked. Measured with Al alone, in other stacks: +40 mV for each 10¹⁴/cm² (Suarez-Segovia et al., IEEE Electron Device Letters), and +0.12 V for 0.56 nm of its oxide (Zheng et al., IEEE Transactions on Electron Devices, 2022).", "limits": "There is no silicon channel, gate metal or fixed charge, and the layer was put at the interface by hand. The potentials have no explicit long-range electrostatics. PET-MAD's energies favour large dipoles more than r²SCAN's do, so it probably exaggerates differences between layers. The slab's free faces can set its gap. The melt's height is fixed by an assumed volume for each oxide, which the added thickness mostly repeats.", "note": "This is one small glass. Its step scatters from glass to glass by 0.6 to 1.2 V, depending on the layer, so only the mean of many is a prediction. A state's shares are as the DFT code divides it among the atoms, and another division would give other shares.", "zero_of_the_shifts": "The blank only adds HfO₂ to HfO₂, which should shift nothing, yet its vacuum step lies 0.26 ± 0.05 V from that of the stack with no layer, for an unknown cause. So the zero of these shifts is unsure by about that much, and those from the blank were mostly more negative than the measured ones.", "threshold_shift_of_all_cells_V": {"mean": 0.183, "standard_error": 0.08, "cells": 128, "mean_from_the_stack_with_no_layer": 0.448}, "r2SCAN": {"vacuum_step_hafnia_less_silica_eV": -1.233, "slab_gap_eV": 4.03, "highest_filled_state_shares": {"O": 0.93, "Si": 0.0, "Hf": 0.06, "Al": 0.0}, "lowest_empty_state_shares": {"O": 0.4, "Si": 0.0, "Hf": 0.59, "Al": 0.01}, "threshold_shift_V": 0.779, "largest_force_left_eV_per_angstrom": 0.119, "dopants": {"Al": {"effective_coordination_number": 4.09, "oxygen_bond_angstrom": 1.788, "share_of_its_oxygens_on_Si": 0.48, "share_of_its_oxygens_on_Hf": 0.59}}, "Si_O_Si_bridges": 41, "oxygens_on_one_Si": 14, "O_O_bonds": 0}, "structure_from_the_learned_potentials": {"cell_angstrom": [10.5, 10.5, 29.0], "elements": "O O Si Si Si O O O Si O O Si O O Si O Si O Si Si O O O O O Si O Si O O O O Si O Si Si O O Si O O O O Si O O O O O O Si O O Si O O O O O O Si O Si O Si Si O O O Si Si O O O O O O O Hf O O Hf O Hf O Hf Hf O Hf O Hf Hf O O Hf O O O Hf O O O O O O Hf O O Hf O O Hf O O Hf O Hf O Hf O Hf Hf Hf O Hf O Hf O O O Hf O O O O O O O O O Hf O O Hf O Al O O Al O Al O O O O Al O O O Al O Al Al Al", "tags": "11100011100110011011101000011110000000100010011110101111001111101011100022111121112122111221121122212221122111211111211112212211121212112211111211111111111111111111", "positions_angstrom": [[3.04, 8.227, 10.412], [9.021, 0.648, 10.945], [0.605, 6.228, 11.145], [5.177, 0.056, 7.067], [10.236, 8.836, 7.453], [8.065, 0.122, 8.766], [3.039, 3.142, 12.449], [1.463, 10.267, 10.63], [7.749, 1.362, 11.69], [1.141, 4.42, 7.847], [4.697, 5.555, 5.886], [1.489, 3.234, 11.942], [6.354, 1.043, 10.974], [2.021, 5.082, 5.482], [1.091, 3.98, 6.28], [1.192, 4.855, 11.768], [7.794, 9.828, 14.06], [6.965, 6.523, 7.03], [8.959, 9.866, 9.907], [4.855, 5.072, 9.651], [1.028, 6.282, 9.584], [5.476, 10.496, 8.63], [7.905, 6.653, 9.418], [4.266, 1.364, 6.668], [8.49, 2.088, 7.037], [3.159, 6.142, 6.012], [2.283, 10.496, 5.696], [5.223, 0.163, 10.198], [0.244, 2.68, 12.879], [1.537, 2.378, 10.524], [5.054, 6.677, 9.873], [9.384, 10.019, 6.657], [2.674, 8.983, 6.21], [4.204, 9.258, 6.788], [2.622, 1.268, 6.68], [8.585, 3.684, 6.694], [8.774, 4.814, 7.874], [2.877, 6.382, 7.6], [2.23, 1.035, 9.908], [6.706, 0.15, 6.461], [2.934, 7.616, 5.328], [1.292, 8.655, 7.042], [2.608, 9.358, 12.805], [8.154, 0.487, 7.188], [1.854, 2.555, 6.102], [8.404, 8.635, 10.861], [3.241, 4.769, 9.562], [5.823, 6.772, 14.958], [5.599, 4.23, 10.775], [9.471, 7.399, 7.26], [4.037, 3.258, 13.745], [7.084, 4.106, 6.103], [7.102, 6.301, 12.046], [2.62, 9.347, 14.412], [5.388, 9.177, 10.803], [7.241, 2.902, 15.497], [10.009, 3.853, 5.847], [5.543, 4.683, 8.25], [6.924, 8.795, 13.236], [9.512, 6.167, 11.389], [8.206, 7.002, 10.954], [4.567, 7.29, 12.409], [1.962, 8.919, 11.396], [2.164, 1.002, 8.24], [4.523, 7.806, 10.888], [2.068, 5.464, 8.663], [7.948, 0.808, 13.254], [3.787, 0.886, 10.378], [5.453, 4.222, 13.546], [8.352, 6.4, 7.892], [6.032, 5.204, 6.776], [10.206, 9.215, 9.034], [9.442, 3.36, 22.027], [1.936, 10.221, 21.408], [2.09, 3.965, 17.497], [4.184, 9.563, 14.911], [8.1, 7.276, 18.585], [7.371, 1.545, 18.166], [3.379, 8.621, 21.857], [0.177, 8.556, 16.503], [7.747, 4.636, 20.041], [9.377, 1.59, 17.64], [10.021, 8.705, 23.672], [5.95, 3.78, 20.76], [1.967, 1.626, 23.333], [3.148, 1.585, 21.67], [6.73, 10.209, 17.464], [5.122, 5.78, 20.753], [3.878, 4.996, 18.007], [4.196, 3.403, 21.823], [8.754, 1.442, 21.822], [0.63, 0.147, 19.78], [0.926, 5.781, 15.344], [6.878, 4.777, 22.568], [5.905, 0.207, 20.877], [6.802, 10.309, 15.304], [9.833, 7.055, 21.786], [7.28, 7.768, 23.598], [6.004, 6.641, 22.646], [5.183, 1.066, 16.771], [9.947, 10.196, 21.532], [1.572, 3.577, 21.534], [2.048, 8.673, 23.487], [6.929, 2.079, 21.257], [9.234, 9.315, 14.44], [0.693, 6.947, 23.247], [1.79, 6.837, 21.548], [1.881, 1.793, 19.922], [8.873, 5.314, 18.382], [2.584, 5.14, 19.72], [1.96, 5.052, 23.556], [6.028, 2.806, 17.277], [0.145, 6.57, 17.885], [7.82, 2.953, 12.11], [9.125, 2.603, 14.108], [4.986, 4.37, 16.394], [8.787, 5.265, 21.788], [10.406, 3.586, 15.399], [1.096, 3.633, 19.396], [9.966, 3.474, 18.122], [1.465, 7.029, 19.494], [3.09, 5.198, 21.848], [0.579, 3.409, 23.228], [5.245, 8.91, 17.332], [8.45, 8.564, 22.193], [9.963, 1.444, 23.515], [4.405, 7.635, 16.225], [10.346, 5.203, 20.037], [1.509, 10.348, 14.938], [7.446, 10.358, 22.191], [6.198, 7.447, 19.538], [9.983, 5.235, 23.568], [0.199, 8.658, 19.338], [5.464, 8.413, 21.41], [7.485, 7.021, 21.139], [3.035, 8.214, 19.91], [4.009, 6.788, 22.908], [4.375, 0.045, 22.095], [5.087, 3.682, 18.91], [0.537, 0.587, 17.84], [6.915, 4.936, 15.518], [6.607, 9.489, 19.408], [4.649, 1.477, 20.128], [0.755, 10.294, 23.121], [2.528, 7.886, 15.196], [1.586, 4.096, 15.772], [5.218, 6.516, 17.975], [9.556, 1.439, 19.871], [1.264, 7.171, 16.368], [2.733, 6.786, 17.413], [5.129, 0.539, 15.089], [8.68, 9.808, 17.523], [4.634, 1.787, 14.053], [8.476, 4.655, 14.02], [7.299, 4.418, 17.5], [6.597, 4.342, 12.157], [0.941, 7.705, 11.759], [2.987, 3.777, 14.862], [9.535, 1.174, 15.618], [6.067, 7.312, 13.241], [8.641, 5.933, 16.217], [9.774, 5.246, 15.109], [9.576, 8.264, 17.927], [10.398, 10.047, 15.55]]}, "structure_after_r2SCAN": {"cell_angstrom": [10.5, 10.5, 29.0], "elements": "O O Si Si Si O O O Si O O Si O O Si O Si O Si Si O O O O O Si O Si O O O O Si O Si Si O O Si O O O O Si O O O O O O Si O O Si O O O O O O Si O Si O Si Si O O O Si Si O O O O O O O Hf O O Hf O Hf O Hf Hf O Hf O Hf Hf O O Hf O O O Hf O O O O O O Hf O O Hf O O Hf O O Hf O Hf O Hf O Hf Hf Hf O Hf O Hf O O O Hf O O O O O O O O O Hf O O Hf O Al O O Al O Al O O O O Al O O O Al O Al Al Al", "tags": "11100011100110011011101000011110000000100010011110101111001111101011100022111121112122111221121122212221122111211111211112212211121212112211111211111111111111111111", "positions_angstrom": [[3.146, 8.349, 10.369], [9.111, 0.772, 10.863], [0.733, 6.348, 11.144], [5.177, 0.056, 7.067], [10.236, 8.836, 7.453], [8.065, 0.122, 8.766], [3.207, 3.294, 12.415], [1.521, 10.357, 10.633], [7.86, 1.536, 11.605], [1.141, 4.42, 7.847], [4.697, 5.555, 5.886], [1.663, 3.366, 11.898], [6.449, 1.157, 10.932], [2.021, 5.082, 5.482], [1.091, 3.98, 6.28], [1.348, 4.993, 11.768], [8.002, 10.019, 13.949], [6.965, 6.523, 7.03], [9.007, 9.938, 9.899], [4.868, 5.142, 9.635], [1.073, 6.355, 9.564], [5.476, 10.496, 8.63], [7.974, 6.698, 9.424], [4.266, 1.364, 6.668], [8.49, 2.088, 7.037], [3.159, 6.142, 6.012], [2.283, 10.496, 5.696], [5.308, 0.244, 10.196], [0.409, 2.816, 12.808], [1.683, 2.492, 10.49], [5.085, 6.752, 9.809], [9.384, 10.019, 6.657], [2.674, 8.983, 6.21], [4.204, 9.258, 6.788], [2.622, 1.268, 6.68], [8.585, 3.684, 6.694], [8.774, 4.814, 7.874], [2.877, 6.382, 7.6], [2.307, 1.108, 9.899], [6.706, 0.15, 6.461], [2.934, 7.616, 5.328], [1.292, 8.655, 7.042], [2.855, 9.506, 12.734], [8.154, 0.487, 7.188], [1.854, 2.555, 6.102], [8.47, 8.726, 10.87], [3.257, 4.813, 9.572], [6.062, 7.006, 14.908], [5.642, 4.335, 10.758], [9.471, 7.399, 7.26], [4.252, 3.466, 13.675], [7.084, 4.106, 6.103], [7.22, 6.419, 12.014], [2.889, 9.597, 14.337], [5.503, 9.263, 10.811], [7.539, 3.168, 15.403], [10.009, 3.853, 5.847], [5.543, 4.683, 8.25], [7.1, 8.959, 13.192], [9.641, 6.305, 11.386], [8.324, 7.098, 10.933], [4.705, 7.379, 12.364], [2.099, 9.036, 11.387], [2.164, 1.002, 8.24], [4.621, 7.896, 10.844], [2.068, 5.464, 8.663], [8.107, 1.009, 13.164], [3.863, 0.956, 10.372], [5.63, 4.437, 13.471], [8.352, 6.4, 7.892], [6.032, 5.204, 6.776], [10.206, 9.215, 9.034], [9.909, 3.744, 21.9], [2.404, 10.605, 21.281], [2.443, 4.308, 17.416], [4.439, 9.859, 14.879], [8.499, 7.618, 18.451], [7.795, 1.861, 18.043], [3.846, 9.005, 21.73], [0.51, 8.825, 16.354], [8.18, 5.015, 19.914], [9.798, 1.956, 17.502], [10.488, 9.089, 23.545], [6.426, 4.17, 20.67], [2.434, 2.01, 23.206], [3.615, 1.969, 21.543], [7.155, 10.526, 17.35], [5.588, 6.175, 20.65], [4.266, 5.312, 17.891], [4.663, 3.787, 21.696], [9.221, 1.826, 21.696], [1.09, 0.526, 19.638], [1.232, 6.028, 15.259], [7.345, 5.161, 22.441], [6.372, 0.575, 20.749], [7.072, 10.531, 15.218], [10.3, 7.439, 21.659], [7.747, 8.152, 23.471], [6.471, 7.025, 22.52], [5.548, 1.356, 16.717], [10.414, 10.58, 21.405], [2.039, 3.961, 21.407], [2.515, 9.057, 23.36], [7.384, 2.454, 21.127], [9.469, 9.551, 14.297], [1.16, 7.331, 23.12], [2.258, 7.221, 21.421], [2.323, 2.174, 19.805], [9.267, 5.635, 18.244], [3.014, 5.507, 19.612], [2.427, 5.436, 23.429], [6.377, 3.091, 17.243], [0.531, 6.89, 17.794], [7.936, 3.136, 11.992], [9.315, 2.831, 14.038], [5.335, 4.606, 16.313], [9.254, 5.649, 21.661], [10.678, 3.829, 15.32], [1.5, 4.005, 19.304], [10.374, 3.834, 18.02], [1.921, 7.407, 19.366], [3.558, 5.582, 21.721], [1.046, 3.793, 23.101], [5.674, 9.205, 17.278], [8.917, 8.948, 22.066], [10.43, 1.828, 23.388], [4.733, 7.977, 16.181], [10.758, 5.562, 19.946], [1.757, 10.601, 14.807], [7.914, 10.742, 22.064], [6.618, 7.811, 19.408], [10.45, 5.619, 23.441], [0.647, 9.027, 19.19], [5.931, 8.797, 21.283], [7.946, 7.411, 21.013], [3.492, 8.6, 19.782], [4.476, 7.172, 22.781], [4.842, 0.429, 21.968], [5.494, 4.061, 18.85], [0.96, 0.977, 17.708], [7.246, 5.225, 15.444], [7.081, 9.841, 19.295], [5.098, 1.808, 19.966], [1.222, 10.678, 22.994], [2.843, 8.142, 15.121], [1.859, 4.356, 15.71], [5.589, 6.826, 17.869], [9.999, 1.804, 19.737], [1.587, 7.43, 16.268], [3.08, 7.126, 17.347], [5.418, 0.815, 15.052], [9.109, 10.13, 17.375], [4.879, 2.007, 13.981], [8.762, 4.9, 13.936], [7.692, 4.691, 17.388], [6.711, 4.51, 12.064], [1.11, 7.805, 11.786], [3.253, 4.008, 14.816], [9.81, 1.422, 15.498], [6.213, 7.489, 13.173], [8.98, 6.246, 16.086], [10.081, 5.494, 14.988], [9.98, 8.589, 17.82], [10.633, 10.283, 15.401]]}, "run_times": ["melt and quench of 2 cells with the learned potential PET-MAD, 64 runs (164 atoms): 2,243 to 5,578 s each on 4 vCPUs (AMD EPYC, Intel Xeon).", "r²SCAN relaxation, 128 runs (164 atoms): 92 to 671 s each on 16 vCPUs (AMD EPYC, Intel Xeon).", "HSE06 single point, 4 runs (164 atoms): 344 to 856 s each on 16 vCPUs (AMD EPYC, Intel Xeon)."]}